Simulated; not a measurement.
{"material": "amorphous Ga₀.₉Ta₀.₁O₁.₆ on 4H-SiC", "family": "amorphous insulators on GaN and silicon carbide", "design": {"channel": "4H-SiC", "host": "Ga", "guest": "Ta", "share": 0.1, "nitrogen": 0}, "what": "one cell of amorphous Ga₀.₉Ta₀.₁O₁.₆", "formula": "Ga41Ta5O74", "method": "Quenched from the melt with the learned potential PET-MAD, which also gave the vibrations, and relaxed with its cell in r²SCAN (our DFT code). The gap with vibrations is from one snapshot, so its difference from the gap at rest is noisy. A gap is at Γ. It passes over one filled level for every 20 anions, and up to as many empty ones that are spread over fewer than ten atoms. The optical permittivity is from r²SCAN in VASP.", "check_against_measurements": {"summary": "Barriers for holes were compared with 18 photoemission values from three groups, mostly of simple oxides on GaN. A change of insulator within one group's values was 0.63 eV off, against 1.03 eV for predicting no change, but among the metal oxides alone it was hardly better than predicting no change. Barriers for electrons failed the same check (1.6 eV off, no better than no change), and oxynitrides, the interface's own dipole and the other properties are unchecked.", "properties": {"barrier for holes": {"bar": "missed, with an error in a change of 0.63 eV, where 0.5 was allowed and predicting no change gives 1.03", "least_change_taken_as_resolved": "0.65 eV"}}, "failed": {"barrier for electrons": "an error in a change of 1.63 eV, against a bar of 0.50 and 1.60 for predicting no change"}}, "known_limit": "Against 12 measured cases on GaN and SiC, ten of this method's conduction edges were within about 0.8 eV, as often high as low. MgO's was about 3 eV too low, and that of an oxide of Al and Ti 1.5 eV too high. So a change in the barrier for electrons between insulators was no better than predicting none.", "caveats": ["By our own rule, a cell is partly crystallised if its cations' strongest Bragg peak is over half a perfect crystal's. Glassy ones have 0.15 to 0.4 of it, and some lie between.", "The hybrid's gaps of these glasses can miss those of real films by about 2 eV either way. Silica's is 9.9 eV against a measured 8.9 (Afanas'ev and Stesmans, 2000), and MgO's barriers on GaN are 2.3 eV for holes and 0.1 for electrons, against a measured 1.2 and 2.8 (Supardan and colleagues, 2019)."], "quench_ps": 15.0, "partly_crystallised": false, "density_g_cm3": 5.412, "optical_permittivity_zz": 3.498, "gap_ev": {"r2scan": 2.897, "hse06": 4.048, "dielectric_dependent_pbe0": 5.148, "dielectric_dependent_pbe0_with_vibrations": 4.98}, "cations": {"Ga": {"anions_around": 4.415, "median_bond_angstrom": 1.878}, "Ta": {"anions_around": 5.8, "median_bond_angstrom": 2.002}}, "largest_force_left_ev_angstrom": 0.021, "structure_from_learned_potential": {"lattice_angstrom": [[11.505, 0.0, 0.0], [0.0, 11.505, 0.0], [0.0, 0.0, 11.505]], "sites_fractional": [["O", 0.8893, 0.7435, 0.8531], ["O", 0.5661, 0.1338, 0.3981], ["O", 0.151, 0.233, 0.4781], ["O", 0.7403, 0.2493, 0.6928], ["O", 0.6492, 0.0547, 0.86], ["Ga", 0.0009, 0.8575, 0.3512], ["Ga", 0.8419, 0.7171, 0.54], ["O", 0.8647, 0.857, 0.2588], ["O", 0.739, 0.338, 0.4138], ["O", 0.9082, 0.8509, 0.4913], ["O", 0.1189, 0.8668, 0.2401], ["O", 0.7755, 0.1057, 0.3003], ["Ga", 0.6206, 0.8658, 0.5526], ["O", 0.1668, 0.3703, 0.206], ["Ga", 0.8201, 0.997, 0.1842], ["O", 0.122, 0.0302, 0.6063], ["Ga", 0.2032, 0.9668, 0.7252], ["O", 0.8973, 0.2982, 0.035], ["O", 0.5971, 0.0038, 0.6194], ["Ga", 0.3327, 0.1884, 0.7], ["Ga", 0.1055, 0.6237, 0.0676], ["Ta", 0.1058, 0.5841, 0.5058], ["Ga", 0.9517, 0.6217, 0.7717], ["Ga", 0.6084, 0.4451, 0.9035], ["Ga", 0.3803, 0.9268, 0.1249], ["O", 0.6626, 0.8913, 0.3945], ["O", 0.2413, 0.9779, 0.0593], ["O", 0.1611, 0.6339, 0.2161], ["Ga", 0.3696, 0.5421, 0.9602], ["O", 0.7744, 0.4975, 0.582], ["Ta", 0.9471, 0.1326, 0.9961], ["O", 0.3067, 0.8554, 0.6769], ["O", 0.0289, 0.017, 0.4027], ["Ga", 0.6698, 0.2345, 0.3187], ["O", 0.5997, 0.5272, 0.7731], ["Ga", 0.7426, 0.5413, 0.1321], ["Ta", 0.2316, 0.7137, 0.7656], ["O", 0.9011, 0.1577, 0.8472], ["O", 0.4927, 0.2091, 0.6907], ["O", 0.3136, 0.2273, 0.0543], ["Ga", 0.2346, 0.7678, 0.2892], ["Ga", 0.2034, 0.0654, 0.4528], ["Ga", 0.4837, 0.7853, 0.923], ["Ga", 0.9633, 0.8894, 0.8372], ["O", 0.9565, 0.5714, 0.0301], ["Ga", 0.5865, 0.9992, 0.3016], ["O", 0.6618, 0.9479, 0.1608], ["O", 0.6381, 0.2852, 0.9103], ["O", 0.2234, 0.6669, 0.606], ["O", 0.3885, 0.5269, 0.2145], ["Ga", 0.7277, 0.7682, 0.2873], ["O", 0.9744, 0.4818, 0.4511], ["Ga", 0.9105, 0.1356, 0.3897], ["Ga", 0.1062, 0.3105, 0.6054], ["Ga", 0.733, 0.2731, 0.0426], ["O", 0.9566, 0.2837, 0.6518], ["O", 0.1043, 0.6181, 0.8247], ["O", 0.9653, 0.2601, 0.3163], ["O", 0.2285, 0.5131, 0.0318], ["O", 0.0436, 0.7741, 0.0359], ["Ga", 0.3559, 0.1783, 0.2153], ["Ga", 0.0871, 0.922, 0.0924], ["O", 0.0403, 0.9932, 0.9366], ["Ga", 0.323, 0.8134, 0.5221], ["O", 0.3293, 0.6951, 0.4001], ["O", 0.0906, 0.3894, 0.9121], ["O", 0.2747, 0.0811, 0.8159], ["O", 0.7647, 0.6991, 0.1277], ["O", 0.4415, 0.0351, 0.2255], ["O", 0.1086, 0.4688, 0.6425], ["Ga", 0.1766, 0.4539, 0.7908], ["O", 0.4733, 0.4241, 0.9953], ["O", 0.6399, 0.2896, 0.1706], ["O", 0.8851, 0.4773, 0.8023], ["Ga", 0.4786, 0.6546, 0.1738], ["Ga", 0.8811, 0.738, 0.0205], ["O", 0.3436, 0.1068, 0.5584], ["O", 0.3342, 0.7671, 0.8795], ["Ga", 0.8683, 0.1438, 0.6917], ["O", 0.5965, 0.5277, 0.186], ["O", 0.3102, 0.5493, 0.808], ["O", 0.8249, 0.8981, 0.996], ["O", 0.1138, 0.8408, 0.7803], ["O", 0.7006, 0.7344, 0.613], ["Ga", 0.6219, 0.1905, 0.7837], ["Ga", 0.4999, 0.4015, 0.1648], ["O", 0.5653, 0.7253, 0.2893], ["Ga", 0.182, 0.3426, 0.0462], ["Ga", 0.1206, 0.2636, 0.3199], ["Ga", 0.2353, 0.1107, 0.971], ["Ga", 0.9719, 0.9761, 0.5654], ["O", 0.4309, 0.303, 0.2654], ["O", 0.4822, 0.7888, 0.532], ["O", 0.9723, 0.0338, 0.1407], ["Ga", 0.833, 0.3844, 0.6781], ["Ga", 0.2419, 0.5032, 0.2627], ["O", 0.8388, 0.4792, 0.2406], ["O", 0.7883, 0.6504, 0.3976], ["Ga", 0.6342, 0.5748, 0.6276], ["O", 0.7439, 0.4571, 0.997], ["O", 0.2587, 0.9141, 0.4198], ["O", 0.4794, 0.6517, 0.0104], ["O", 0.4887, 0.9256, 0.0075], ["O", 0.8655, 0.0983, 0.5378], ["Ga", 0.931, 0.4325, 0.9525], ["Ta", 0.6658, 0.9493, 0.9778], ["O", 0.5466, 0.5471, 0.501], ["O", 0.9054, 0.9735, 0.7152], ["O", 0.9652, 0.6521, 0.617], ["Ga", 0.4892, 0.6675, 0.4231], ["O", 0.3575, 0.7808, 0.1775], ["O", 0.6343, 0.8148, 0.8885], ["Ga", 0.5071, 0.1103, 0.5494], ["Ta", 0.8232, 0.4783, 0.3989], ["O", 0.2233, 0.1383, 0.296], ["O", 0.2264, 0.3022, 0.7207], ["O", 0.0796, 0.7175, 0.4152], ["O", 0.1028, 0.1949, 0.0168], ["O", 0.2025, 0.4906, 0.417], ["O", 0.7786, 0.1113, 0.0505]]}, "structure_after_r2scan": {"lattice_angstrom": [[11.266, 0.015, -0.08], [0.015, 11.632, 0.236], [-0.08, 0.236, 11.589]], "sites_fractional": [["O", 0.8866, 0.7407, 0.8482], ["O", 0.565, 0.134, 0.4115], ["O", 0.1482, 0.2365, 0.4778], ["O", 0.7393, 0.2506, 0.6921], ["O", 0.6419, 0.0589, 0.8678], ["Ga", 0.0083, 0.8642, 0.356], ["Ga", 0.8411, 0.7185, 0.5317], ["O", 0.8704, 0.8564, 0.2616], ["O", 0.7193, 0.3483, 0.403], ["O", 0.9148, 0.8523, 0.4958], ["O", 0.1239, 0.8664, 0.2402], ["O", 0.7629, 0.0931, 0.2943], ["Ga", 0.6177, 0.8613, 0.5539], ["O", 0.1701, 0.3646, 0.2058], ["Ga", 0.8265, 0.9962, 0.1845], ["O", 0.117, 0.0373, 0.6145], ["Ga", 0.2011, 0.9672, 0.7327], ["O", 0.9001, 0.2945, 0.0301], ["O", 0.5983, 0.993, 0.6242], ["Ga", 0.3332, 0.1868, 0.7056], ["Ga", 0.1088, 0.6207, 0.0602], ["Ta", 0.1037, 0.582, 0.5035], ["Ga", 0.9441, 0.6229, 0.7666], ["Ga", 0.6147, 0.4493, 0.9024], ["Ga", 0.3915, 0.926, 0.137], ["O", 0.6621, 0.8855, 0.3971], ["O", 0.2501, 0.9815, 0.069], ["O", 0.1572, 0.6251, 0.2113], ["Ga", 0.3717, 0.5491, 0.9541], ["O", 0.7697, 0.4932, 0.5799], ["Ta", 0.9534, 0.131, 0.9914], ["O", 0.3042, 0.8562, 0.6818], ["O", 0.0234, 0.0227, 0.4027], ["Ga", 0.6138, 0.2642, 0.3247], ["O", 0.5929, 0.5306, 0.7714], ["Ga", 0.7488, 0.5452, 0.13], ["Ta", 0.2269, 0.7152, 0.764], ["O", 0.8989, 0.1549, 0.845], ["O", 0.4953, 0.2053, 0.6945], ["O", 0.3229, 0.2278, 0.0633], ["Ga", 0.2295, 0.7528, 0.2783], ["Ga", 0.2035, 0.0702, 0.4648], ["Ga", 0.4787, 0.7891, 0.928], ["Ga", 0.9554, 0.893, 0.8408], ["O", 0.9574, 0.5705, 0.026], ["Ga", 0.6115, 0.0127, 0.3105], ["O", 0.6711, 0.9329, 0.1574], ["O", 0.6462, 0.2913, 0.9112], ["O", 0.2194, 0.674, 0.6029], ["O", 0.3885, 0.519, 0.2134], ["Ga", 0.7265, 0.7744, 0.279], ["O", 0.9705, 0.4775, 0.4538], ["Ga", 0.8947, 0.136, 0.3852], ["Ga", 0.1089, 0.312, 0.6039], ["Ga", 0.7361, 0.265, 0.0474], ["O", 0.9583, 0.2825, 0.6514], ["O", 0.1001, 0.6154, 0.8189], ["O", 0.9578, 0.254, 0.3054], ["O", 0.2321, 0.514, 0.0297], ["O", 0.049, 0.7724, 0.0337], ["Ga", 0.3638, 0.1752, 0.2218], ["Ga", 0.0939, 0.9177, 0.0887], ["O", 0.049, 0.9948, 0.9332], ["Ga", 0.3127, 0.8105, 0.5252], ["O", 0.3245, 0.6999, 0.3984], ["O", 0.0922, 0.3919, 0.9134], ["O", 0.2789, 0.0785, 0.8223], ["O", 0.7677, 0.7025, 0.1222], ["O", 0.4585, 0.0385, 0.2271], ["O", 0.1116, 0.4677, 0.6408], ["Ga", 0.1777, 0.4533, 0.7892], ["O", 0.4747, 0.4271, 0.9913], ["O", 0.6384, 0.2922, 0.1649], ["O", 0.8829, 0.4758, 0.7989], ["Ga", 0.4797, 0.6494, 0.1744], ["Ga", 0.8837, 0.7339, 0.0129], ["O", 0.3419, 0.1093, 0.5673], ["O", 0.3272, 0.7589, 0.8851], ["Ga", 0.8676, 0.1437, 0.6884], ["O", 0.6012, 0.5263, 0.1871], ["O", 0.311, 0.5507, 0.8035], ["O", 0.8349, 0.898, 0.9778], ["O", 0.1071, 0.84, 0.7817], ["O", 0.7017, 0.7294, 0.6112], ["Ga", 0.6254, 0.1968, 0.7912], ["Ga", 0.502, 0.405, 0.1544], ["O", 0.5652, 0.7235, 0.2858], ["Ga", 0.1851, 0.3422, 0.0468], ["Ga", 0.1157, 0.2569, 0.3187], ["Ga", 0.2458, 0.1118, 0.9757], ["Ga", 0.9673, 0.9803, 0.5656], ["O", 0.4513, 0.2986, 0.2725], ["O", 0.4763, 0.7861, 0.5339], ["O", 0.9793, 0.0282, 0.1346], ["Ga", 0.8353, 0.3832, 0.6778], ["Ga", 0.2394, 0.4961, 0.2645], ["O", 0.8461, 0.4868, 0.2432], ["O", 0.7861, 0.6525, 0.3941], ["Ga", 0.6318, 0.5735, 0.6257], ["O", 0.7494, 0.4661, 0.9964], ["O", 0.2454, 0.9213, 0.4354], ["O", 0.4832, 0.6516, 0.0124], ["O", 0.4887, 0.9227, 0.0116], ["O", 0.8576, 0.1026, 0.5351], ["Ga", 0.9266, 0.4344, 0.9519], ["Ta", 0.6691, 0.9452, 0.9783], ["O", 0.5439, 0.5504, 0.498], ["O", 0.8995, 0.9774, 0.7145], ["O", 0.9625, 0.646, 0.6116], ["Ga", 0.4871, 0.6749, 0.4222], ["O", 0.3573, 0.7764, 0.1733], ["O", 0.6318, 0.8177, 0.8892], ["Ga", 0.5081, 0.1056, 0.5611], ["Ta", 0.8155, 0.4826, 0.3981], ["O", 0.2314, 0.1414, 0.3052], ["O", 0.2277, 0.3014, 0.7239], ["O", 0.0743, 0.7129, 0.4085], ["O", 0.1108, 0.1953, 0.0132], ["O", 0.203, 0.4907, 0.4178], ["O", 0.7828, 0.1071, 0.0507]]}, "run_times": ["r²SCAN and HSE06 on the channel's crystal in our DFT code (8 atoms): 8 s on 16 vCPUs (Intel Xeon).", "melt, quench and vibrations of the glass with PET-MAD, 6 runs (120 atoms): 2,611 to 5,065 s each on 4 vCPUs (AMD EPYC).", "r²SCAN relaxation of the glass in our DFT code, 6 runs (120 atoms): 136 to 478 s each on 16 vCPUs (AMD EPYC, Intel Xeon).", "levels of the glass in our DFT code, once with HSE06 and twice with dielectric-dependent PBE0, 6 runs (120 atoms): 366 to 683 s each on 16 vCPUs (AMD EPYC).", "melt and quench of the insulator on the channel with PET-MAD, 10 runs (289 atoms): 728 to 1,948 s each on 16 vCPUs (AMD EPYC, Intel Xeon).", "r²SCAN relaxation of the stack in our DFT code, 10 runs (385 atoms): 192 to 525 s each on 16 vCPUs (AMD EPYC, Intel Xeon)."]}